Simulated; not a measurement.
{"formula": "NiSi", "space_group": "Pnma", "property": "relaxed structure and ground state", "method": {"name": "PBE", "program": "dft", "in_general": "The crystal is relaxed with density functional theory in a plane-wave PAW code, using PBE, a GGA functional, with spin. DFT starts from a learned potential's guess (PET-MAD or PET-OMat) where that lies near the starting structure, and from the starting structure too where the guess goes far. A few collinear magnetic orders are tried wherever a moment survives, and the relaxation keeps the starting symmetry unless such an order lowers it. All this is at 0 K, for perfectly ordered crystals, without zero-point energy, spin–orbit coupling, a Hubbard U or long-range dispersion forces."}, "structure": {"cell": {"a": 5.174, "b": 3.366, "c": 5.615}, "sites": [["Ni", "4c", 0.0081, 0.25, 0.1883], ["Si", "4c", 0.1793, 0.25, 0.5839]], "relaxed_in": "PBE", "starting_structure": "a measured one from the Crystallography Open Database", "before_relaxation": {"space_group": "Pnma", "cell": {"a": 5.173, "b": 3.338, "c": 5.605}, "sites": [["Ni", "4c", 0.0078, 0.25, 0.1875], ["Si", "4c", 0.1787, 0.25, 0.5825]]}}, "values": {"volume_Å3_per_atom": 12.22, "density_g_per_cm3": 5.89, "formation_energy_eV_per_atom": -0.503, "band_gap_eV": 0.0, "magnetic_order": "none"}, "measured": ["Measured at an unlisted temperature: a = 5.173 Å, b = 3.338 Å and c = 5.605 Å (Lord et al., Journal of Applied Crystallography, 2015; COD 2300558). The relaxed volume is 1.0% larger. In the measured cell, the relaxed fractional coordinates put every atom within 0.01 Å of its measured place."], "notes_on_the_results": {"notes": ["Relaxed NiSi: space group Pnma, 8 atoms in the primitive cell, 12.22 Å³ per atom, 5.89 g/cm³", "Neighbours: Ni has 6 Si at 2.29 to 2.41 Å and 4 Ni (2 at 2.68 and 2 at 2.70 Å). Si has 6 Ni at 2.29 to 2.41 Å and 2 Si at 2.68 Å.", "Formation energy: −0.503 eV per atom, from ferromagnetic fcc Ni (space group Fm-3m) and Si (space group Fd-3m).", "Magnetism: no moments. No lower state came from starting with parallel spins.", "Band gap (PBE): none, so it is a metal. Its electrons could fill whole bands, but these overlap the next by at least 1.92 eV. The density of states at the Fermi level, averaged over about 0.1 eV, is 0.27 per eV per atom."]}, "run_times": {"this_calculation": ["PBE single point, 5 runs (8 atoms): from 8 s (90 k-points, spin-polarised) to 31 s (320 k-points, spin-polarised, light settings) on 4 vCPUs, summing to 79 s.", "PBE relaxation (8 atoms, 400 k-points, 10 steps): 75 s on 4 vCPUs (Intel Xeon).", "PBE relaxation (8 atoms, 924 k-points, 5 steps): 33 s on 16 vCPUs (Intel Xeon).", "PBE single point with band energies (8 atoms, 450 k-points, bands at 360 k-points): 21 s on 4 vCPUs (Intel Xeon).", "Together these used 20 vCPU-minutes."]}}